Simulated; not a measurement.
{"formula": "Ba4SbS2", "space_group": "Cmcm", "property": "plasma frequency and Fermi velocity", "method": {"name": "r²SCAN+rVV10", "program": "The DFT code and BoltzTraP2 26.3.1", "known_error": "In our tests on 28 metals, its plasma frequencies missed the measured ones by 13% in the median and were mostly too high, most of all in the magnets Fe and FeSn, at 1.7 and 2.6 times the measured."}, "notes": ["BoltzTraP2 interpolated the bands from 220 irreducible k-points. The sums over the Fermi surface are at 300 K, without spin–orbit coupling. The plasma frequency is Drude's, unscreened. All electrons are taken to have one mean free path λ, which isn't calculated. Correlations that make electrons heavier are left out.", "These are the figures of the magnetic order that is given, and can change much with that order.", "The remaining notes are on the crystal's structure and ground state.", "r²SCAN+rVV10 can give a metal moments that are too large, or that the real one lacks, and can choose the wrong order."], "caution": "Some of these results are doubtful; see the notes after them.", "structure": {"cell": {"a": 4.71, "b": 14.916, "c": 15.276}, "sites": [["Ba", "4a", 0, 0, 0], ["Ba", "4c", 0, 0.4435, 0.25], ["Ba", "8f", 0, 0.2686, 0.6209], ["Sb", "4c", 0, 0.1143, 0.25], ["S", "8f", 0, 0.3671, 0.0563]], "relaxed_in": "r²SCAN+rVV10", "starting_structure": "a calculated one from the Alexandria database"}, "values": {"plasma_frequency_eV": 0.35, "rms_fermi_velocity_1e5_m_per_s": 1.64, "resistivity_times_mean_free_path_1e-16_ohm_m2": 805, "lowest_plasma_frequency_eV": 0.31, "highest_plasma_frequency_eV": 0.42, "resistivity_times_mean_free_path_along_best_axis_1e-16_ohm_m2": 688, "resistivity_times_mean_free_path_along_worst_axis_1e-16_ohm_m2": null, "spin_polarisation_of_current_percent": -52}, "ground_state": {"method": "r²SCAN+rVV10", "program": "dft", "energy_above_hull_meV_per_atom": 53, "magnetic_order": "ferromagnetic", "kind_of_order_is_decided_in_this_method": false}, "notes_on_the_results": {"notes": ["The plasma frequency is 0.42 eV along a, 0.31 along b and 0.31 along c, with a root mean square of 0.35.", "The resistivity times λ is 688 × 10⁻¹⁶ Ω m² along a, 764 along c and 1000 along b, with a harmonic mean of 805. A product of over 999 isn't given as a value, since it is only rough, and the k-mesh's noise can make it far too low.", "The mean plasma frequency is 0.17 eV for the majority spin and 0.31 eV for the minority spin, which add in squares. In these sums the two spins have 0.05 and 0.02 states per eV and atom, with root-mean-square velocities of 0.94 and 2.81 × 10⁵ m/s. With one relaxation time, the current's spin polarisation is 52%, in favour of the minority spin.", "In this method it has few carriers, whose number rests on a slight overlap of the bands, so these figures are only rough.", "The remaining notes are on the crystal's structure and ground state.", "The magnetic order is undecided, since a rougher run with opposed spins, which are slight within the atomic spheres, ended near or below parallel spins and wasn't followed up.", "The ground state's bands, in r²SCAN+rVV10, touch or overlap only slightly, and that functional can close a real gap."]}, "run_times": {"this_property": ["r²SCAN+rVV10 single point with band energies, 5 runs (14 atoms, 192 k-points, spin-polarised): from 35 s (bands at 40 k-points) to 88 s (bands at 320 k-points) on 16 vCPUs (AMD EPYC), summing to 5.0 min.", "BoltzTraP2, band interpolation and Boltzmann transport, 3 runs (14 atoms): from 3 s (8 bands, 40 irreducible k-points) to 3 s (9 bands, 220 irreducible k-points) on 4 vCPUs (Intel Xeon), summing to 9 s.", "Together these used 81 vCPU-minutes."]}}